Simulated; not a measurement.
{"series": "added H, on bare Pd(111)", "what_changes": "the coverage", "about": "These values are gathered from the members' own records, and the series may have further members that aren't given here. A pair of members is compared in the methods that have both. The methods disagree on it if two put it in opposite orders, each by more than any stated margin, and it's otherwise too close to tell if one is within that margin. Signs are counted likewise. A percentage is null where the mean size is within the margin. Agreement between methods doesn't show that they're right.", "quantities": [{"quantity": "the mean energy of 1/2 H₂(g) → H(surface), in eV", "methods_and_checks": ["r²SCAN+rVV10, on the lowest structures that a search on learned potentials and DFT's relaxations found. A mean or a change counts from the starting surface. RPBE and rev-vdW-DF2 are single points on the r²SCAN+rVV10 structures and lattice, and of those only rev-vdW-DF2 has dispersion. The cell keeps the untreated lattice, so a modified layer can be strained. Energies have no zero-point, thermal or spin–orbit terms, and none is a barrier. Against measurements, r²SCAN+rVV10 overbound atoms on metals by a mean 12% of their bonds (28% for halogens), where RPBE erred by 5%, and its shifts of levels were off by 38%. Both missed our marks."], "members": [{"member": "1.3 per nm², or 1/12 for each (1×1) cell of the unreconstructed face", "note": "The added atoms lie on the surface, and break none of its back bonds. Its own record lists a doubt.", "r²SCAN+rVV10": -0.64, "RPBE": -0.34, "rev-vdW-DF2": -0.53}, {"member": "3.8 per nm², or 1/4 for each (1×1) cell of the unreconstructed face", "note": "The added atoms lie on the surface, and break none of its back bonds. Its own record lists a doubt.", "r²SCAN+rVV10": -0.64, "RPBE": -0.36, "rev-vdW-DF2": -0.54}, {"member": "5.1 per nm², or 1/3 for each (1×1) cell of the unreconstructed face", "note": "The added atoms lie on the surface, and break none of its back bonds. Its own record lists a doubt.", "r²SCAN+rVV10": -0.63, "RPBE": -0.37, "rev-vdW-DF2": -0.54}, {"member": "7.6 per nm², or 1/2 for each (1×1) cell of the unreconstructed face", "note": "The added atoms lie on the surface, and break none of its back bonds. Its own record lists a doubt.", "r²SCAN+rVV10": -0.61, "RPBE": -0.34, "rev-vdW-DF2": -0.52}, {"member": "11.4 per nm², or 3/4 for each (1×1) cell of the unreconstructed face", "note": "The added atoms lie on the surface, and break none of its back bonds. Its own record lists a doubt.", "r²SCAN+rVV10": -0.59, "RPBE": -0.32, "rev-vdW-DF2": -0.5}, {"member": "15.3 per nm², or 1 for each (1×1) cell of the unreconstructed face", "note": "The added atoms lie on the surface, and break none of its back bonds. Its own record lists a doubt.", "r²SCAN+rVV10": -0.57, "RPBE": -0.3, "rev-vdW-DF2": -0.48}, {"member": "22.9 per nm², or 3/2 for each (1×1) cell of the unreconstructed face", "note": "Back bonds broken in the cell: 0. Added atoms that lie beneath a neighbour: 6. Its own record lists a doubt.", "r²SCAN+rVV10": -0.42, "RPBE": -0.18, "rev-vdW-DF2": -0.34}], "agreement": {"margin": 0.03, "all methods": {"on_each_member's_sign": {"agree": 7, "disagree": 0}, "on_each_pair's_order": {"agree": 12, "disagree": 0, "too_close_to_tell": 9}}, "RPBE against r²SCAN+rVV10": {"on_each_member's_sign": {"agree": 7, "disagree": 0}, "on_each_pair's_order": {"agree": 12, "disagree": 0, "too_close_to_tell": 9}, "mean_difference": 0.27, "mean_absolute_difference_as_percent_of_the_mean_size": 46.1, "mean_absolute_difference_in_changes_between_members_as_percent_of_their_mean_size": 26.2}, "rev-vdW-DF2 against r²SCAN+rVV10": {"on_each_member's_sign": {"agree": 7, "disagree": 0}, "on_each_pair's_order": {"agree": 12, "disagree": 0, "too_close_to_tell": 9}, "mean_difference": 0.0929, "mean_absolute_difference_as_percent_of_the_mean_size": 15.9, "mean_absolute_difference_in_changes_between_members_as_percent_of_their_mean_size": 13.1}}}, {"quantity": "the change of the work function, in eV", "methods_and_checks": [{"for": ["1.3 per nm², or 1/12 for each (1×1) cell of the unreconstructed face", "3.8 per nm², or 1/4 for each (1×1) cell of the unreconstructed face", "5.1 per nm², or 1/3 for each (1×1) cell of the unreconstructed face", "7.6 per nm², or 1/2 for each (1×1) cell of the unreconstructed face", "11.4 per nm², or 3/4 for each (1×1) cell of the unreconstructed face", "15.3 per nm², or 1 for each (1×1) cell of the unreconstructed face"], "about": "r²SCAN+rVV10, on the lowest structures that a search on learned potentials and DFT's relaxations found. A mean or a change counts from the starting surface. RPBE and rev-vdW-DF2 are single points on the r²SCAN+rVV10 structures and lattice, and of those only rev-vdW-DF2 has dispersion. The cell keeps the untreated lattice, so a modified layer can be strained. Energies have no zero-point, thermal or spin–orbit terms, and none is a barrier. Against measurements, r²SCAN+rVV10 overbound atoms on metals by a mean 12% of their bonds (28% for halogens), where RPBE erred by 5%, and its shifts of levels were off by 38%. Both missed our marks."}, {"for": ["22.9 per nm², or 3/2 for each (1×1) cell of the unreconstructed face"], "about": "r²SCAN+rVV10, on the lowest structures that a search on learned potentials and DFT's relaxations found. A mean or a change counts from the starting surface. RPBE and rev-vdW-DF2 are single points on the r²SCAN+rVV10 structures and lattice, and of those only rev-vdW-DF2 has dispersion. The cell keeps the untreated lattice, so a modified layer can be strained. Energies have no zero-point, thermal or spin–orbit terms, and none is a barrier. Against measurements, r²SCAN+rVV10 overbound atoms on metals by a mean 12% of their bonds (28% for halogens), where RPBE erred by 5%, and its shifts of levels were off by 38%. Both missed our marks. A rebuilt layer's shift of levels depends on the structure that its search ended in, which all the methods share. In 76 such layers a second search moved it by a mean 22% (0.24 eV) in r²SCAN+rVV10, and by up to 2 eV, with a change of sign. It moved 78 plain overlayers' shifts by a mean 4%, and seven of those by 0.05 to 0.5 eV."}], "members": [{"member": "1.3 per nm², or 1/12 for each (1×1) cell of the unreconstructed face", "note": "Its own record lists a doubt.", "r²SCAN+rVV10": 0.04, "RPBE": 0.03, "rev-vdW-DF2": 0.02}, {"member": "3.8 per nm², or 1/4 for each (1×1) cell of the unreconstructed face", "note": "Its own record lists a doubt.", "r²SCAN+rVV10": 0.11, "RPBE": 0.08, "rev-vdW-DF2": 0.06}, {"member": "5.1 per nm², or 1/3 for each (1×1) cell of the unreconstructed face", "note": "Its own record lists a doubt.", "r²SCAN+rVV10": 0.14, "RPBE": 0.11, "rev-vdW-DF2": 0.08}, {"member": "7.6 per nm², or 1/2 for each (1×1) cell of the unreconstructed face", "note": "Its own record lists a doubt.", "r²SCAN+rVV10": 0.18, "RPBE": 0.14, "rev-vdW-DF2": 0.09}, {"member": "11.4 per nm², or 3/4 for each (1×1) cell of the unreconstructed face", "note": "Its own record lists a doubt.", "r²SCAN+rVV10": 0.21, "RPBE": 0.16, "rev-vdW-DF2": 0.09}, {"member": "15.3 per nm², or 1 for each (1×1) cell of the unreconstructed face", "note": "Its own record lists a doubt.", "r²SCAN+rVV10": 0.19, "RPBE": 0.14, "rev-vdW-DF2": 0.04}, {"member": "22.9 per nm², or 3/2 for each (1×1) cell of the unreconstructed face", "note": "Its own record lists a doubt.", "r²SCAN+rVV10": 0.21, "RPBE": 0.15, "rev-vdW-DF2": 0.05}], "agreement": {"margin": 0.03, "all methods": {"on_each_member's_sign": {"agree": 6, "disagree": 0, "too_close_to_tell": 1}, "on_each_pair's_order": {"agree": 4, "disagree": 1, "too_close_to_tell": 16}}, "RPBE against r²SCAN+rVV10": {"on_each_member's_sign": {"agree": 6, "disagree": 0, "too_close_to_tell": 1}, "on_each_pair's_order": {"agree": 12, "disagree": 0, "too_close_to_tell": 9}, "mean_difference": -0.0386, "mean_absolute_difference_as_percent_of_the_mean_size": 25.0, "mean_absolute_difference_in_changes_between_members_as_percent_of_their_mean_size": 27.6}, "rev-vdW-DF2 against r²SCAN+rVV10": {"on_each_member's_sign": {"agree": 6, "disagree": 0, "too_close_to_tell": 1}, "on_each_pair's_order": {"agree": 4, "disagree": 1, "too_close_to_tell": 16}, "mean_difference": -0.0929, "mean_absolute_difference_as_percent_of_the_mean_size": 60.2, "mean_absolute_difference_in_changes_between_members_as_percent_of_their_mean_size": 89.5}}}, {"quantity": "the energy to take off Pd(g), in eV", "methods_and_checks": ["r²SCAN+rVV10. Each value is one local removal from the lowest structure that a search found, with ligands from within 5 Å. What stays behind was only relaxed, so a value is an upper bound, and can jump by several eV between members with the atom that was within reach and how well its hole heals. All the methods share those structures, so their agreement doesn't make such a jump a trend in etching. None has been checked against a measurement. RPBE and rev-vdW-DF2 are single points on the r²SCAN+rVV10 structures and lattice, and of those only rev-vdW-DF2 has dispersion. The cell keeps the untreated lattice, so a modified layer can be strained. Energies have no zero-point, thermal or spin–orbit terms, and none is a barrier."], "members": [{"member": "1.3 per nm², or 1/12 for each (1×1) cell of the unreconstructed face", "note": "Bonds cut: 9 Pd–Pd and 1 Pd–H. Its own record lists a doubt.", "r²SCAN+rVV10": 5.56, "RPBE": 3.93, "rev-vdW-DF2": 5.04}, {"member": "3.8 per nm², or 1/4 for each (1×1) cell of the unreconstructed face", "note": "Bonds cut: 9 Pd–Pd and 1 Pd–H. Its own record lists a doubt.", "r²SCAN+rVV10": 5.55, "RPBE": 3.92, "rev-vdW-DF2": 5.04}, {"member": "5.1 per nm², or 1/3 for each (1×1) cell of the unreconstructed face", "note": "Bonds cut: 9 Pd–Pd and 1 Pd–H. Its own record lists a doubt.", "r²SCAN+rVV10": 5.51, "RPBE": 3.91, "rev-vdW-DF2": 5.02}, {"member": "7.6 per nm², or 1/2 for each (1×1) cell of the unreconstructed face", "note": "Bonds cut: 9 Pd–Pd and 1 Pd–H. Its own record lists a doubt.", "r²SCAN+rVV10": 5.49, "RPBE": 3.85, "rev-vdW-DF2": 4.99}, {"member": "11.4 per nm², or 3/4 for each (1×1) cell of the unreconstructed face", "note": "Bonds cut: 9 Pd–Pd and 2 Pd–H. Its own record lists a doubt.", "r²SCAN+rVV10": 5.6, "RPBE": 3.9, "rev-vdW-DF2": 5.06}, {"member": "15.3 per nm², or 1 for each (1×1) cell of the unreconstructed face", "note": "Bonds cut: 9 Pd–Pd and 3 Pd–H. Its own record lists a doubt.", "r²SCAN+rVV10": 5.72, "RPBE": 4.02, "rev-vdW-DF2": 5.16}, {"member": "22.9 per nm², or 3/2 for each (1×1) cell of the unreconstructed face", "note": "Bonds cut: 9 Pd–Pd and 3 Pd–H. Its own record lists a doubt.", "r²SCAN+rVV10": 5.78, "RPBE": 4.15, "rev-vdW-DF2": 5.24}], "agreement": {"margin": 0.03, "all methods": {"on_each_member's_sign": {"agree": 7, "disagree": 0}, "on_each_pair's_order": {"agree": 14, "disagree": 0, "too_close_to_tell": 7}}, "RPBE against r²SCAN+rVV10": {"on_each_member's_sign": {"agree": 7, "disagree": 0}, "on_each_pair's_order": {"agree": 14, "disagree": 0, "too_close_to_tell": 7}, "mean_difference": -1.65, "mean_absolute_difference_as_percent_of_the_mean_size": 29.4, "mean_absolute_difference_in_changes_between_members_as_percent_of_their_mean_size": 33.6}, "rev-vdW-DF2 against r²SCAN+rVV10": {"on_each_member's_sign": {"agree": 7, "disagree": 0}, "on_each_pair's_order": {"agree": 15, "disagree": 0, "too_close_to_tell": 6}, "mean_difference": -0.523, "mean_absolute_difference_as_percent_of_the_mean_size": 9.3, "mean_absolute_difference_in_changes_between_members_as_percent_of_their_mean_size": 23.9}}}]}